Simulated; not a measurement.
{"formula": "CsAgCu2Br4", "space_group": "I222", "property": "electric field gradients and quadrupole couplings", "method": {"name": "r²SCAN+rVV10", "program": "dft", "known_error": "In our tests on 74 crystals, 83 quadrupole couplings of various elements lay typically 10% from the measured ones, and within 25% four times in five, though small ones can be far off."}, "notes": ["The gradients are for atoms at rest. Vzz is the tensor's principal value of largest size. A coupling is the size of eQVzz/h, for the isotope's tabulated quadrupole moment Q (Stone, IAEA, INDC(NDS)-0833, 2021).", "The remaining notes are on the crystal's structure and ground state.", "r²SCAN binds monovalent Cu in halides too weakly against divalent Cu and the metal, by 0.3 to 0.5 eV for each Cu atom in our tests against measurement. So it makes the real CuCl, CuBr and CuI unstable, and halides with less Cu too stable.", "r²SCAN+rVV10 puts Cu's and Ag's filled d levels too high, so such a compound's gap is typically 1 to 2 eV too narrow, and can close."], "caution": "Some of these results are doubtful; see the notes after them.", "values": {"sites": {"Cs": {"Vzz_1e21_V_per_m2": 4.15, "asymmetry": 0.17, "isotope": "133Cs", "quadrupole_coupling_size_MHz": 0.344, "highest_NQR_line_MHz": 0.074}, "Ag": {"Vzz_1e21_V_per_m2": -1.78, "asymmetry": 0.36}, "Cu": {"Vzz_1e21_V_per_m2": -7.15, "asymmetry": 0.09, "Vzz_axis": "towards a neighbouring Br", "isotope": "63Cu", "quadrupole_coupling_size_MHz": 38.0, "highest_NQR_line_MHz": 19.0}, "Br": {"Vzz_1e21_V_per_m2": -16.6, "asymmetry": 0.95, "isotope": "79Br", "quadrupole_coupling_size_MHz": 124, "highest_NQR_line_MHz": 70.7}}}, "structure": {"cell": {"a": 6.815, "b": 8.437, "c": 8.671}, "sites": [["Cs", "2a", 0, 0, 0], ["Ag", "2c", 0, 0, 0.5], ["Cu", "4j", 0, 0.5, 0.1469], ["Br", "8k", 0.2496, 0.1738, 0.3247]], "relaxed_in": "r²SCAN+rVV10", "starting_structure": "a calculated one from the Alexandria database"}, "ground_state": {"method": "r²SCAN+rVV10", "program": "dft", "energy_above_hull_meV_per_atom": 57, "magnetic_order": "none"}, "notes_on_the_results": {"notes": ["Among the atoms of Cu, Vzz lies along 2 different directions.", "By Löwdin's projections, Cu's d orbitals hold 9.83 electrons, and dxy + dx²−y² − (dxz + dyz)/2 − dz² is +0.13, with z along the axis of Vzz. These counts move charge from anions to cations, so they compare only between sites with like neighbours, and to about 0.03 electron. A positive imbalance makes Vzz more positive, but uneven p orbitals, which aren't counted, often outweigh it.", "Where the asymmetry is near 1, Vzz's sign and axis say little."]}, "run_times": {"this_property": ["r²SCAN+rVV10 single point with electric field gradients (8 atoms, 192 k-points): 45 s on 4 vCPUs (Intel Xeon).", "r²SCAN+rVV10 single point (8 atoms, 192 k-points): 57 s on 4 vCPUs (Intel Xeon).", "Together these used 6.8 vCPU-minutes."]}}